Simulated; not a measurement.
{"step": "CH2C* + O* → CHC* + OH*", "face": "Rh(211)", "about": "Part of a network of reactions for the thermal atomic layer deposition of Rh on itself. The slab was cut from the crystal at rev-vdW-DF2's lattice (a = 3.811 Å), and is 8.4 Å thick, with its lowest 50% of atoms held. It has (111) terraces three atoms wide, between (100) steps. In rev-vdW-DF2's tests of this slab with Cl, CO and an adatom, a finer k-mesh than the energies' moved an energy of adsorption by up to 0.02 eV (1.3%), a wider cell (where the site was the same) by 0.006 eV (0.4%), and more held layers by 0.03 eV (1.7%), where the percentages are of those energies' mean size. The clean slab has no moment in rev-vdW-DF2, but r²SCAN+rVV10 has a magnetic state that is 2 meV an atom lower, which isn't used.", "method": "Plane-wave PAW DFT in our DFT code. rev-vdW-DF2 made the structures and vibrations, from starts that learned potentials proposed, and r²SCAN+rVV10, optB88-vdW and RPBE are single points on those structures. optB88-vdW is close kin to rev-vdW-DF2, so their agreement shows little, and RPBE has no dispersion, so it binds large fragments too weakly. A star marks what is adsorbed. Each fragment is alone in its cell on a clean face, where a film that grows is crowded and rough. Energies are electronic, with no zero-point energy unless they say so. The slab is Rh72, with its lowest 36 atoms held, in a cell of 1.07 nm² by 25 Å, with a dipole correction. Its k-mesh is 2×2 shifted for structures and 3×3 for energies, which are extrapolated from a Gaussian smearing of 0.2 eV. Each energy had a search for lower electronic states. rev-vdW-DF2's also tested for a magnet, and the other methods have spin only where it found one. Wavenumbers are with the slab held still, so by the reduced mass the stretch of a bond to one of its atoms is too low, by up to about half where that atom is much the lighter. Reactants and products are each at their lowest found, and apart, from runs that aren't among those timed here. Atoms count as bonded within 1.22 times the sum of their covalent radii plus 0.1 Å, and hollows of different stacking aren't told apart.", "search": "The learned potential PET-MAD began 18 scans and 40 guesses with the bonds half made, and refined the lowest, which it also tried at 24 other places. Another learned potential climbed from 32 copies of the lowest tops. DFT tried 4 of the lowest paths, and a lower one may exist. Moves between sites and conformers are taken to be faster than the step. One calculator jumped between all these structures, which is the likely cause of any warning on its trajectory's energy.", "known_errors": ["Against 15 barriers of small molecules on Ru, Rh, Ir and NiAl, derived from measurements (three are those of functionals that match molecular beams, one of them RPBE), the mean absolute error was 0.41 eV (46% of the mean size) in rev-vdW-DF2, 0.50 (55%) in r²SCAN+rVV10, 0.35 (39%) in optB88-vdW and 0.16 (18%) in RPBE. On average rev-vdW-DF2 put the 7 from the gas 0.56 eV (77%) too low, the 5 splittings on the surface 0.29 eV (31%) too low and the 3 recombinations 0.28 eV (22%) too high. In rev-vdW-DF2, 29 differences between them of over 0.2 eV (0.87 on average) were 58% off, and 86% had the right sign. So rev-vdW-DF2 missed our pass mark (0.2 eV and 25%, with differences under 50% off and 85% right in sign). RPBE met it. Trends between faces are barely tested. No measured case had a halogen, a precursor or a large ligand, or was on Mo or a silicide.", "A random 162 steps were searched again on PET-MAD alone, about three times as hard and from another seed. In rev-vdW-DF2 its top was over 0.1 eV lower (about 14% of a typical barrier) in 24, and that much higher in 11. Only 10 of the lower ones were converged saddles that lead to the products, and those were at most 0.5 eV lower.", "As a test of the program alone, VASP made r²SCAN+rVV10 single points on the same structures for 1099 steps of smaller fragments without spin. Its barriers differed from our DFT code's by a mean 0.004 eV (0.6% of their mean size), and by at most 0.03."], "outcome": "The top is a saddle that was converged on DFT's forces, with a negative curvature along its mode. DFT relaxations from its two sides gave the structures before and after it. Those could stop at 0.05 eV/Å, so either may be a shelf and no true minimum.", "top_above_the_reactants_eV": {"rev-vdW-DF2": 1.19, "r²SCAN+rVV10": 1.24, "optB88-vdW": 1.18, "RPBE": 1.26, "range": "0.08 eV, 7% of their mean size (0.06 eV without RPBE)"}, "reaction_energy_eV": {"rev-vdW-DF2": -0.63, "r²SCAN+rVV10": -0.72, "optB88-vdW": -0.59, "RPBE": -0.59, "range": "0.13 eV, 21% of their mean size (0.13 eV without RPBE)", "signs": "agree"}, "rates": {"about": "By transition-state theory, at kT/h over the highest in free energy of the top and the two sides, with no tunnelling, diffusion or count of equivalent paths. Where two fragments meet, a constant is per site, and is to be multiplied by both coverages. The adsorbate's atoms vibrate harmonically on a rigid slab, with imaginary modes and those under 50 cm⁻¹ raised to that, which understates the entropy of what is loosely bound.", "°C": [200, 300, 400], "forward": {"rev-vdW-DF2_zero_point_change_to_the_top_eV": -0.12, "rev-vdW-DF2_prefactor_over_the_top_at_300_°C_per_s": "3.7e+12", "log10_rate_constant_per_s": {"rev-vdW-DF2": [1.1, 3.1, 4.6], "r²SCAN+rVV10": [0.5, 2.7, 4.2], "optB88-vdW": [1.2, 3.2, 4.6], "RPBE": [0.3, 2.5, 4.0], "range": [0.9, 0.7, 0.6], "range_without_RPBE": [0.7, 0.5, 0.4]}}, "backward": {"rev-vdW-DF2_zero_point_change_to_the_top_eV": -0.13, "rev-vdW-DF2_prefactor_over_the_top_at_300_°C_per_s": "4.2e+12", "log10_rate_constant_per_s": {"rev-vdW-DF2": [-5.3, -2.1, 0.1], "r²SCAN+rVV10": [-6.9, -3.5, -1.0], "optB88-vdW": [-4.8, -1.7, 0.4], "RPBE": [-5.8, -2.5, -0.3], "range": [2.1, 1.8, 1.4], "range_without_RPBE": [2.1, 1.8, 1.4]}}}, "in_rev-vdW-DF2": {"apart": {"CH2C*": "C to 3 Rh; C to 1 Rh", "O*": "O to 2 Rh", "CHC*": "C to 3 Rh; C to 2 Rh", "OH*": "O to 2 Rh"}, "along_the_path": {"before": {"eV_against_the_top_on_the_structures_mesh": -0.99, "parting_C2–H3_Å": 1.09, "forming_H3–O5_Å": 2.5, "bonded": "C to 3 Rh; C to 1 Rh; O to 2 Rh"}, "top": {"eV_against_the_top_on_the_structures_mesh": 0.0, "parting_C2–H3_Å": 1.5, "forming_H3–O5_Å": 1.14, "bonded": "C to 3 Rh; C to 1 Rh; O to 2 Rh"}, "after": {"eV_against_the_top_on_the_structures_mesh": -0.64, "parting_C2–H3_Å": 3.67, "forming_H3–O5_Å": 0.98, "bonded": "C to 3 Rh (×2); O to 2 Rh"}}, "at_the_top": {"bonds_to_the_slab_Å": {"C1–Rh(s)": [1.97, 2.01, 2.07], "C2–Rh(s)": [2.21], "O5–Rh(s)": [1.98, 2.01]}, "own_bonds_Å": {"C1–C2": 1.35, "C2–H4": 1.09, "H3–O5": 1.14}, "bader_charge_e": -0.92, "bader_charges_e": {"C1": -0.34, "C2": -0.26, "H3": 0.46, "H4": 0.1, "O5": -0.88}, "work_function_eV": {"clean": 5.15, "with_it": 5.15}, "d_band_centre_of_the_bonded_atoms_when_clean_eV": -1.76, "largest_move_of_a_slab_atom_Å": 0.13, "wavenumbers_cm-1": "968i 201 233 333 338 406 459 509 542 712 899 1089 1183 1400 3071", "structure_Å": "C1 0.00 0.00 0.29; C2 -0.74 0.63 1.23; H3 -1.97 -0.24 1.32; H4 -0.47 1.06 2.20; O5 -2.74 -1.07 1.31; Rh(s) -0.75 -0.84 -1.37; Rh(s) -0.44 1.81 -0.62; Rh(s) 1.75 0.03 -0.62; Rh(s) -2.15 -2.56 0.08; Rh(s) -4.25 -0.78 0.06"}}, "run_times": ["a search for a fragment's poses with the learned potential PET-MAD (76 atoms): 163 s on 16 vCPUs (Intel Xeon).", "a search for a step's saddles with the learned potential PET-MAD (77 atoms): 1,097 s on 16 vCPUs (AMD EPYC).", "rev-vdW-DF2 search for a saddle and its ends in our DFT code, with the learned potential PET-MAD choosing the steps, 2 runs (77 atoms): 661 to 2,233 s each on 16 vCPUs (AMD EPYC, Intel Xeon).", "rev-vdW-DF2 relaxation of a slab in our DFT code (72 atoms): 34 s on 16 vCPUs (AMD EPYC).", "rev-vdW-DF2 single point on a slab in our DFT code, with a search for lower electronic states, 3 runs (72 to 77 atoms): 25 to 611 s each on 16 vCPUs (AMD EPYC, Intel Xeon).", "r²SCAN+rVV10 single point on a slab in our DFT code, with a search for lower electronic states, 2 runs (72 to 77 atoms): 122 to 151 s each on 16 vCPUs (AMD EPYC).", "optB88-vdW single point on a slab in our DFT code, with a search for lower electronic states, 2 runs (72 to 77 atoms): 38 to 88 s each on 16 vCPUs (AMD EPYC, Intel Xeon).", "RPBE single point on a slab in our DFT code, with a search for lower electronic states, 2 runs (72 to 77 atoms): 29 to 57 s each on 16 vCPUs (AMD EPYC).", "searches for saddles and their ends with a learned potential, and not DFT (77 atoms): 22 s on one shared H100.", "rev-vdW-DF2 force constants of an adsorbate by finite differences in our DFT code (77 atoms): 446 s on 16 vCPUs (AMD EPYC)."]}